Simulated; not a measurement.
{"fragment": "MoCp2Cl2", "formula": "MoC10H10Cl2", "covered_by": "NH*, 16 in the cell, or 9.1 a nm²", "abbreviations": {"Cp": "cyclopentadienyl, C5H5"}, "face": "Mo(110)", "about": "Part of a network of reactions for the thermal atomic layer deposition of Mo on itself. The slab was cut from the crystal at rev-vdW-DF2's lattice (a = 3.149 Å), and is 6.7 Å thick, with its lowest 50% of atoms held. In rev-vdW-DF2's tests of this slab with Cl, CO and an adatom, a finer k-mesh than the energies' moved an energy of adsorption by up to 0.03 eV (1.5%), a wider cell (where the site was the same) by 0.02 eV (0.8%), and more held layers by 0.02 eV (0.9%), where the percentages are of those energies' mean size. ", "method": "Plane-wave PAW DFT in our DFT code. rev-vdW-DF2 made the structures and vibrations, from starts that learned potentials proposed, and r²SCAN+rVV10, optB88-vdW and RPBE are single points on those structures. optB88-vdW is close kin to rev-vdW-DF2, so their agreement shows little. RPBE has no dispersion, so it binds large fragments too weakly, to the slab and to each other. A star marks what is adsorbed. Energies are electronic, with no zero-point energy unless they say so. PET-MAD ran with D3 dispersion. The slab is Mo100, with its lowest 50 atoms held, in a cell of 1.75 nm² by 27.5 Å, with a dipole correction. Its k-mesh is 2×2 shifted for structures and 3×3 for energies, which are extrapolated from a Gaussian smearing of 0.2 eV. Each energy had a search for lower electronic states. rev-vdW-DF2's also tested for a magnet, and the other methods have spin only where it found one. In a bond or a structure the slab's atoms are marked (s) and the layer's (l), and z is from the slab's highest atom under the layer alone. Atoms count as bonded within 1.22 times the sum of their covalent radii plus 0.1 Å, and hollows of different stacking aren't told apart. Wavenumbers are with the slab held still, so by the reduced mass the stretch of a bond to one of its atoms is too low, by up to about half where that atom is much the lighter. The layer is held still too, so the stretch of a heavy atom's bond to one of its light atoms can be several times too low. The layer's copies are spectators, and whatever the equation names is added to them. Every structure has that same count, which stay whole on the slab but are arranged anew, and its energy is taken against the layer alone, as its own search arranged it, which needn't be the lowest way. What is added can squeeze the spectators into the rest of a small cell, which can cost more than on a wide face at this coverage. Only a metal atom that is added, bare or in a complex, may bond to spectators, and not if one of its ligands is their like. Any other bond to one counts as another species, and so as another step. Whether such a layer would form, or last at a process's temperature, isn't tested here.", "the_layer_alone_in_rev-vdW-DF2": {"copies_by_their_bonds": {"N to 3 Mo": 11, "N to 4 Mo": 5}}, "known_errors": ["Against 9 binding energies of H, O and small molecules on Ru, Rh and Ir, derived from measurements, the mean absolute error was 0.33 eV (29% of the mean size) in rev-vdW-DF2, 0.49 (43%) in r²SCAN+rVV10, 0.33 (29%) in optB88-vdW and 0.29 (25%) in RPBE. In rev-vdW-DF2, all of them were too strong. RPBE's error is mostly that of NH₃ and two alkanes, which it binds too weakly or not at all. In rev-vdW-DF2, 7 differences between them of over 0.2 eV (0.61 on average) were 25% off, and 100% had the right sign. So rev-vdW-DF2 missed our pass mark (0.2 eV and 25%, with differences under 50% off and 85% right in sign). Trends between faces are barely tested. No measured case had a halogen, a precursor or a large ligand, or was on Mo or a compound.", "In all 26 whole reactions that were checked against tabulated enthalpies (of metal halides, carbonyls and RuO₄), all four methods put the way from the gaseous precursor to the film too far uphill, by a mean 1.6 to 1.9 eV a molecule (47% to 57% of the mean size). Their spread doesn't show this error, and how it's shared among the steps is unknown.", "That check is of clean faces. Among spectators only two values were checked, water's binding among O on Ru and CO's barrier to burning among O on Rh (with 0.44 of a layer, against the measured 0.5), and the mean absolute error was 0.18 eV (20% of the mean size) in rev-vdW-DF2, 0.33 (37%) in r²SCAN+rVV10, 0.18 (21%) in optB88-vdW and 0.27 (30%) in RPBE. These are too few for a pass.", "A lower arrangement may exist. A fragment that is no step's reactant has seldom had such a start.", "Of 161 random states and tops on covered faces, a search twice as long from another seed found one lower by over 0.1 eV for 29 (18%), by 1.12 eV at most, and only a higher one for 25. It found one for 1 of the 2 that had none.", "In 14 random cases with no spin in the narrower cells, VASP's r²SCAN+rVV10 gave the saddles' heights over their two ends within 0.008 eV of this program's on average (1.0% of their mean size), and 0.04 eV at worst."], "search": "The learned potential PET-MAD relaxed 56 starts, and then 32 changes to the lowest. The starts brought the free molecule down onto the layer or into a hole in it, or took its poses from the clean face, so a lower form may lie behind a barrier. One more had DFT's state on the clean face, held while the spectators settled. Some were set aside, as it broke up (2 starts). Another learned potential relaxed the lowest again. DFT relaxed 6 of the proposed structures.", "reaction": "MoCp2Cl2(g) → MoCp2Cl2*", "its_energy_eV": {"covered": {"rev-vdW-DF2": -1.55, "r²SCAN+rVV10": -1.93, "optB88-vdW": -1.66, "RPBE": 0.35, "range": "2.28 eV, 166% of their mean size (0.38 eV without RPBE)", "signs": "differ, but only by RPBE's"}, "clean": {"rev-vdW-DF2": -3.28, "r²SCAN+rVV10": -3.61, "optB88-vdW": -3.09, "RPBE": -0.93}}, "rise_from_the_clean_face_eV": {"rev-vdW-DF2": 1.73, "r²SCAN+rVV10": 1.68, "optB88-vdW": 1.43, "RPBE": 1.27, "range": "0.46 eV, 30% of their mean size (0.30 eV without RPBE)", "signs": "agree"}, "in_rev-vdW-DF2": {"bonded": "Cl to 3 Mo; Cl to 2 Mo", "bonded_on_the_clean_face": "Mo to 1 Mo; C to 2 Mo (×2); C to 1 Mo (×3); H to 1 Mo; Cl to 2 Mo; Cl to 1 Mo", "bonds_to_the_slab_Å": {"Cl22–Mo(s)": [2.61, 2.62, 2.71], "Cl23–Mo(s)": [2.65, 2.66]}, "own_bonds_Å": {"C2–C4": 1.38, "Mo1–C6": 2.37, "C4–C6": 1.45, "Mo1–C8": 2.13, "C6–C8": 1.44, "Mo1–C10": 2.36, "C2–C10": 1.45, "C8–C10": 1.44, "Mo1–C12": 2.4, "Mo1–C14": 2.4, "C12–C14": 1.41, "Mo1–C16": 2.27, "C14–C16": 1.43, "Mo1–C18": 2.21, "C16–C18": 1.44, "Mo1–C20": 2.27, "C12–C20": 1.43, "C18–C20": 1.44, "Mo1–Cl22": 2.54, "Mo1–Cl23": 2.53}, "bader_charge_e": -1.0, "bader_charges_e": {"Mo1": 1.26, "C2": -0.05, "C4": -0.05, "C6": -0.18, "C8": -0.22, "C10": -0.16, "C12": -0.11, "C14": -0.11, "C16": -0.15, "C18": -0.14, "C20": -0.15, "Cl22": -0.64, "Cl23": -0.63}, "work_function_eV": {"the_layer_alone": 3.08, "with_it": 3.27}, "moment_of_the_cell_μB": 0.39, "wavenumbers_cm-1": "39 46 57 61 74 80 92 137 154 155 164 174 180 187 235 248 292 301 333 356 368 550 574 582 642 703 751 761 769 778 789 791 797 805 821 831 842 860 879 951 984 987 994 1020 1027 1034 1049 1093 1100 1229 1240 1298 1317 1321 1346 1361 1399 1422 1455 2917 3085 3097 3103 3108 3116 3126 3137 3140 3155", "to_the_nearest_spectators_Å": ["H13–H(l) 2.27", "C8–H(l) 2.70", "H7–H(l) 2.78"], "structure_Å": "Mo1 0.00 0.00 3.94; C2 0.86 -2.26 5.70; H3 1.40 -2.30 6.64; C4 -0.49 -2.50 5.52; H5 -1.20 -2.74 6.30; C6 -0.82 -2.21 4.14; H7 -1.78 -2.43 3.67; C8 0.41 -2.03 3.41; H9 0.59 -2.17 2.34; C10 1.42 -1.82 4.43; H11 2.48 -1.71 4.23; C12 -1.08 2.07 4.46; H13 -1.73 2.59 3.75; C14 0.30 2.28 4.60; H15 0.90 2.98 4.01; C16 0.82 1.36 5.55; H17 1.84 1.32 5.92; C18 -0.30 0.59 6.04; H19 -0.27 -0.14 6.85; C20 -1.48 1.01 5.33; H21 -2.50 0.67 5.49; Cl22 -1.53 0.11 1.91; Cl23 1.73 0.54 2.17; Mo(s) -3.14 -0.70 -0.11; Mo(s) -0.35 -0.72 -0.27; Mo(s) -1.55 1.84 -0.06; Mo(s) 2.43 -0.68 -0.09; Mo(s) 1.21 1.88 -0.05; H(l) -3.03 3.19 1.99; H(l) -0.72 -4.14 2.18; H(l) -3.46 -4.11 2.22"}, "notes": ["MoCp2Cl2* is bound differently on the clean face (Mo to 1 Mo; C to 2 Mo (×2); C to 1 Mo (×3); H to 1 Mo; Cl to 2 Mo; Cl to 1 Mo), so the two faces' values are of unlike states."], "doubts": ["Some of these results are doubtful; see the notes after them."], "notes_on_the_results": {"doubts": ["In rev-vdW-DF2 1 of 6 starts of MoCp2Cl2* didn't stay as they were. The lowest of those became MoH(cyclo[CCHCHCHCH])CpCl2*, 0.14 eV below the given state, which may be short-lived.", "In rev-vdW-DF2 1 of 5 starts of MoCp2Cl2* on the clean face didn't stay as they were. The lowest of those became Mo(cyclo[CCHCHCHCH])CpCl* + Cl* + H*, 3.15 eV below the given state, which may be short-lived.", "On PET-MAD 28 of 64 starts of MoCp2Cl2* on the clean face broke up, so it may split as it lands. Its state is only the lowest that stayed whole."]}, "run_times": ["a search for a fragment's layers with the learned potential PET-MAD (158 atoms): 1,638 s on 16 vCPUs (AMD EPYC).", "anneals by molecular dynamics, and relaxations with a learned potential, and not DFT (132 atoms): 91 s on one shared H100.", "relaxations with a learned potential, and not DFT, 2 runs (132 to 155 atoms): 2 s each on one shared H100.", "rev-vdW-DF2 relaxation of a slab in our DFT code, 11 runs (132 to 155 atoms): 108 to 3,770 s each on 16 vCPUs (AMD EPYC, Intel Xeon).", "rev-vdW-DF2 single point on a slab in our DFT code, with a search for lower electronic states, 2 runs (132 atoms): 95 to 400 s each on 16 vCPUs (AMD EPYC).", "a search for a fragment's poses with the learned potential PET-MAD (123 atoms): 696 s on 16 vCPUs (AMD EPYC).", "a search for a fragment's poses among spectators with the learned potential PET-MAD (155 atoms): 644 s on 16 vCPUs (AMD EPYC).", "a search for spectators' places around a held fragment with the learned potential PET-MAD (155 atoms): 124 s on 16 vCPUs (AMD EPYC).", "a run of our DFT code that needed more memory (132 atoms): 400 s on 16 vCPUs (AMD EPYC).", "rev-vdW-DF2 single point on a slab in our DFT code, with a search for lower electronic states, 2 runs (132 to 155 atoms): 398 to 460 s each on 32 vCPUs (AMD EPYC, Intel Xeon).", "r²SCAN+rVV10 single point on a slab in our DFT code, with a search for lower electronic states (132 atoms): 609 s on 16 vCPUs (AMD EPYC).", "optB88-vdW single point on a slab in our DFT code, with a search for lower electronic states (132 atoms): 213 s on 16 vCPUs (AMD EPYC).", "RPBE single point on a slab in our DFT code, with a search for lower electronic states (132 atoms): 140 s on 16 vCPUs (AMD EPYC).", "rev-vdW-DF2 force constants of an adsorbate by finite differences in our DFT code, 4 runs (155 atoms): 2,735 to 9,677 s each on 16 vCPUs (AMD EPYC, Intel Xeon).", "r²SCAN+rVV10 single point on a slab in our DFT code, with a search for lower electronic states (155 atoms): 1,088 s on 32 vCPUs (Intel Xeon).", "optB88-vdW single point on a slab in our DFT code, with a search for lower electronic states (155 atoms): 391 s on 32 vCPUs (AMD EPYC).", "RPBE single point on a slab in our DFT code, with a search for lower electronic states (155 atoms): 388 s on 32 vCPUs (AMD EPYC)."]}